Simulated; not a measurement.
{"formula": "Cd4BeS5", "space_group": "I-4", "property": "point defect", "of": {"defect": "In on Cd's site"}, "method": {"name": "DD-RSH-CAM supercell at one k-point, with the atoms held where r²SCAN left them after a search in PBEsol, and corrected for its size", "program": "VASP 6.6.1, with our DFT code for the band gap and the permittivities, and pydefect 0.10.1 for the correction", "known_error": "Seventeen donors' levels were 0.19 eV from measured ones on average, but the six deeper than 0.1 eV were 0.4 off and the worst 1.7."}, "notes": ["Charges from +1 to −1 were calculated, in a supercell of 50 atoms whose images lie 10.6 Å apart. There, at one mean-value k-point, away from Γ, VASP relaxed eleven defect structures with PBEsol, and then, with r²SCAN, the best at each charge that the defect held. A relaxation stops, often at its first step in the second functional, once it is predicted to gain under 4 meV more in the first or 8 meV in the second, and that gain is counted. One that runs out of steps may have up to 50 meV left. The size correction (after Kumagai and Oba) uses a static permittivity of 9.1.", "VASP then ran DD-RSH-CAM on four of the defect's structures and on the perfect cell, with the atoms held. Those are the states that were stable in r²SCAN or might become so, and the hybrid hasn't tested any other charge. The valence-band top is the perfect cell's highest level, moved by r²SCAN's step from its k-point to the true top, and the gap of 3.1 eV is DD-RSH-CAM's by our DFT code. DD-RSH-CAM's share of exact exchange falls from 100% at short range to 18% at long range, which is the inverse of the crystal's electronic permittivity, and is half way between at 0.4 Å.", "Only the nearest neighbours are listed, so longer bonds may be left out.", "A shallow level's depth isn't the hybrid's own, since the model takes its mass and permittivity from the study in r²SCAN.", "The remaining notes are on the crystal's structure and ground state.", "The gap in r²SCAN is typically 20 to 30% too narrow, by our tests."], "values": {"host_band_gap_eV": 3.14, "stable_charges": [1, 0], "further_charges_may_be_stable": true, "transition_levels": [{"charges": "+1/0", "above_valence_band_eV": 3.11, "below_conduction_band_eV": 0.03, "kind": "shallow donor"}]}, "structure": {"cell": {"a": 8.922, "c": 5.691}, "sites": [["Cd", "8g", 0.1045, 0.2902, 0.4999], ["Be", "2a", 0, 0, 0], ["S", "2c", 0, 0.5, 0.25], ["S", "8g", 0.0837, 0.8217, 0.786]], "relaxed_in": "r²SCAN", "starting_structure": "a calculated one, made by putting other elements into a structure from the Materials Project or the Crystallography Open Database and relaxing it with the learned potential PET-OMat"}, "ground_state": {"method": "r²SCAN", "program": "our DFT code", "energy_above_hull_meV_per_atom": 25, "magnetic_order": "none"}, "notes_on_the_results": {"notes": ["As the Fermi level rises through the gap, the defect's charge goes from +1 to 0. (+1/0) is shallow: no deeper state of its electron was found, and a hydrogen-like model with a calculated band mass of 0.2 free-electron masses binds it by roughly 0.033 eV. No negative state was found to be stable in the gap (but no starting structure put a second electron into the first one's distortion).", "Counting from the valence-band top, the study from r²SCAN's energies, in HSE06's gap of 2.6 eV, has (+1/0) at 2.48 eV. That puts (+1/0) 0.11 eV below HSE06's conduction-band bottom. That study's energy at a charge of 0 isn't plain r²SCAN's, whose self-interaction tends to spread a carrier. The trapped electron's energy is taken from its orbital, as calculated in the same structure without that carrier. Not all of that study's levels are settled.", "At a charge of +1, it has 4 S at 2.48 to 2.50 Å, where Cd had 4 S at 2.54 Å."]}, "run_times": {"this_property": ["Our DFT code, r²SCAN DFPT permittivity and Born charges with their ground state (10 atoms, 81 k-points, further k-points of its own for the field's response): 29 s on 16 vCPUs (AMD EPYC).", "Our DFT code, RPA@r²SCAN dielectric matrix at one q-point with its ground state (10 atoms, 3 k-points, 945 empty bands, 150 eV screening cutoff): 23 s on 16 vCPUs (AMD EPYC).", "Our DFT code, DD-RSH-CAM single point (10 atoms, 45 k-points): 37 s on 16 vCPUs (AMD EPYC).", "Our DFT code, r²SCAN single point (10 atoms, 45 k-points): 7 s on 4 vCPUs (Intel Xeon 6975P-C).", "Our DFT code, HSE06 single point (10 atoms, 45 k-points): 35 s on 16 vCPUs (AMD EPYC).", "Our DFT code, r²SCAN single point with band energies (10 atoms, 5×5×5 k-mesh, bands at 4 k-points): 13 s on 4 vCPUs (AMD EPYC).", "Our DFT code, r²SCAN DFPT Γ-point phonons, permittivity and Born charges with their ground state (10 atoms, 81 k-points, further k-points of its own for the field's response): 49 s on 16 vCPUs (AMD EPYC).", "pydefect, finite-size charge corrections, 18 runs: 2 to 4 s each on 4 vCPUs, summing to 46 s.", "Its runs, timed or not, include those on the perfect crystal, and the semilocal search for the defect's structures."]}}